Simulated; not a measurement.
{"step": "Rh(CH2CHCHCH2)(Cp)* → Rh(CH2CHCHCH)(Cp)* + H*", "covered_by": "H*, 20 in the cell, or 12.7 a nm²", "abbreviations": {"Cp": "cyclopentadienyl, C5H5"}, "face": "Rh(111)", "about": "Part of a network of reactions for the thermal atomic layer deposition of Rh on itself. The slab was cut from the crystal at rev-vdW-DF2's lattice (a = 3.811 Å), and is 6.6 Å thick, with its lowest 50% of atoms held. In rev-vdW-DF2's tests of this slab with Cl, CO and an adatom, a finer k-mesh than the energies' moved an energy of adsorption by up to 0.01 eV (0.6%), a wider cell (where the site was the same) by 0.04 eV (2.1%), and more held layers by 0.06 eV (3.0%), where the percentages are of those energies' mean size. The clean slab has no moment in rev-vdW-DF2, but r²SCAN+rVV10 has a magnetic state that is 3 meV an atom lower, which isn't used.", "method": "Plane-wave PAW DFT in our DFT code. rev-vdW-DF2 made the structures and vibrations, from starts that learned potentials proposed, and r²SCAN+rVV10, optB88-vdW and RPBE are single points on those structures. optB88-vdW is close kin to rev-vdW-DF2, so their agreement shows little. RPBE has no dispersion, so it binds large fragments too weakly, to the slab and to each other. A star marks what is adsorbed. Energies are electronic, with no zero-point energy unless they say so. PET-MAD ran with D3 dispersion. The slab is Rh100, with its lowest 50 atoms held, in a cell of 1.57 nm² by 25 Å, with a dipole correction. Its k-mesh is 2×2 shifted for structures and 3×3 for energies, which are extrapolated from a Gaussian smearing of 0.2 eV. Each energy had a search for lower electronic states. rev-vdW-DF2's also tested for a magnet, and the other methods have spin only where it found one. In a bond or a structure the slab's atoms are marked (s) and the layer's (l), and z is from the slab's highest atom under the layer alone. Atoms count as bonded within 1.22 times the sum of their covalent radii plus 0.1 Å, and hollows of different stacking aren't told apart. Wavenumbers are with the slab held still, so by the reduced mass the stretch of a bond to one of its atoms is too low, by up to about half where that atom is much the lighter. The layer is held still too, so the stretch of a heavy atom's bond to one of its light atoms can be several times too low. The layer's copies are spectators, and whatever the equation names is added to them. Every structure has that same count, which stay whole on the slab but are arranged anew, and its energy is taken against the layer alone, as its own search arranged it, which needn't be the lowest way. What is added can squeeze the spectators into the rest of a small cell, which can cost more than on a wide face at this coverage. Only a metal atom that is added, bare or in a complex, may bond to spectators, and not if one of its ligands is their like. Any other bond to one counts as another species, and so as another step. Whether such a layer would form, or last at a process's temperature, isn't tested here. Each reactant and product is at its lowest found, in a cell of its own with the whole layer. But Rh(CH2CHCHCH2)(Cp)* was sought by landing the free molecule, so a lower form may lie behind a barrier. A path may pass through such a form, and the values still count from the given one.", "the_layer_alone_in_rev-vdW-DF2": {"copies_by_their_bonds": {"H to 3 Rh": 20}}, "search": "The learned potential PET-MAD began 18 scans and 40 guesses with the bonds half made, tried tops in 112 further arrangements of the spectators, and refined the lowest. DFT tried 3 of its lowest paths, and a lower one may exist. Moves between sites, of the spectators too, are taken to be faster than the step.", "known_errors": ["Against 15 barriers of small molecules on Ru, Rh, Ir and NiAl, derived from measurements (three are those of functionals that match molecular beams, one of them RPBE), the mean absolute error was 0.41 eV (46% of the mean size) in rev-vdW-DF2, 0.50 (55%) in r²SCAN+rVV10, 0.35 (39%) in optB88-vdW and 0.16 (18%) in RPBE. On average rev-vdW-DF2 put the 7 from the gas 0.56 eV (77%) too low, the 5 splittings on the surface 0.29 eV (31%) too low and the 3 recombinations 0.28 eV (22%) too high. In rev-vdW-DF2, 29 differences between them of over 0.2 eV (0.87 on average) were 58% off, and 86% had the right sign. So rev-vdW-DF2 missed our pass mark (0.2 eV and 25%, with differences under 50% off and 85% right in sign). RPBE met it. Trends between faces are barely tested. No measured case had a halogen, a precursor or a large ligand, or was on Mo or a silicide.", "In all 26 whole reactions that were checked against tabulated enthalpies (of metal halides, carbonyls and RuO₄), all four methods put the way from the gaseous precursor to the film too far uphill, by a mean 1.6 to 1.9 eV a molecule (47% to 57% of the mean size). Their spread doesn't show this error, and how it's shared among the steps is unknown.", "That check is of clean faces. Among spectators only two values were checked, water's binding among O on Ru and CO's barrier to burning among O on Rh (with 0.44 of a layer, against the measured 0.5), and the mean absolute error was 0.18 eV (20% of the mean size) in rev-vdW-DF2, 0.33 (37%) in r²SCAN+rVV10, 0.18 (21%) in optB88-vdW and 0.27 (30%) in RPBE. These are too few for a pass.", "A lower arrangement may exist. A fragment that is no step's reactant has seldom had such a start.", "Of 161 random states and tops on covered faces, a search twice as long from another seed found one lower by over 0.1 eV for 29 (18%), by 1.12 eV at most, and only a higher one for 25. It found one for 1 of the 2 that had none.", "In 14 random cases with no spin in the narrower cells, VASP's r²SCAN+rVV10 gave the saddles' heights over their two ends within 0.008 eV of this program's on average (1.0% of their mean size), and 0.04 eV at worst."], "outcome": "The top is a saddle that was converged on DFT's forces, with a negative curvature along its mode. DFT relaxations from its two sides gave the structures before and after it. Those could stop at 0.05 eV/Å, so either may be a shelf and no true minimum.", "top_above_the_reactants_eV": {"covered": {"rev-vdW-DF2": 1.13, "r²SCAN+rVV10": 1.11, "optB88-vdW": 1.25, "RPBE": 1.29, "range": "0.18 eV, 15% of their mean size (0.14 eV without RPBE)"}, "clean": {"rev-vdW-DF2": 0.63, "r²SCAN+rVV10": 0.57, "optB88-vdW": 0.76, "RPBE": 0.95}}, "top_above_the_free_molecule_eV": {"covered": {"rev-vdW-DF2": -0.81, "r²SCAN+rVV10": -1.21, "optB88-vdW": -0.71, "RPBE": 1.73, "range": "2.94 eV, 264% of their mean size (0.50 eV without RPBE)", "signs": "differ, but only by RPBE's"}, "clean": {"rev-vdW-DF2": -2.21, "r²SCAN+rVV10": -2.72, "optB88-vdW": -2.04, "RPBE": 0.38}}, "rise_of_the_top_from_the_clean_face_eV": {"rev-vdW-DF2": 1.39, "r²SCAN+rVV10": 1.51, "optB88-vdW": 1.33, "RPBE": 1.36, "range": "0.18 eV, 13% of their mean size (0.18 eV without RPBE)", "signs": "agree"}, "entrance": "PET-MAD pressed the molecule through the layer onto the slab and lifted it off in several ways, and DFT relaxed only the highest point of the lowest one or two, with the height of its centre held and springs that keep its bonds from stretching far, which can raise it. A point whose layer then moved by over 0.8 Å is passed over, so the easiest way in may be lower. It lay 3.2 Å from the slab, and at -0.41 eV against the free molecule in rev-vdW-DF2. So no clear barrier over the gas was seen, but the potential may hide one further in.", "rates": {"about": "By transition-state theory, at kT/h over the highest in free energy of the top and the two sides, with no tunnelling, diffusion or count of equivalent paths. Where two fragments meet, a constant is per site, and is to be multiplied by both coverages. The adsorbate's atoms vibrate harmonically on a rigid slab, with imaginary modes and those under 50 cm⁻¹ raised to that, which understates the entropy of what is loosely bound. They leave out the layer's own vibrations and the entropy of its arrangements. The products apart have no energy here, so no rise to them is counted.", "°C": [200, 300, 400], "forward": {"rev-vdW-DF2_zero_point_change_to_the_top_eV": -0.17, "rev-vdW-DF2_prefactor_over_the_top_at_300_°C_per_s": "3.0e+12", "log10_rate_constant_per_s": {"rev-vdW-DF2": [2.3, 4.1, 5.4], "r²SCAN+rVV10": [2.5, 4.3, 5.5], "optB88-vdW": [0.9, 3.0, 4.5], "RPBE": [0.5, 2.6, 4.2], "range": [2.0, 1.7, 1.3], "range_without_RPBE": [1.6, 1.3, 1.0]}}, "from_the_gas": {"about": "Of an ideal gas that is trapped at every collision, and then either leaves or takes this step, on 15 sites a nm². It assumes a free way to where the path begins, which may be a ready hole in the layer, so the real chance may be orders of magnitude lower.", "collisions_per_site_and_s_at_10_Pa": [5400.0, 4900.0, 4500.0], "log10_chance_per_collision_if_the_way_in_is_free": {"rev-vdW-DF2": [0.0, 0.0, 0.0], "r²SCAN+rVV10": [0.0, 0.0, 0.0], "optB88-vdW": [0.0, 0.0, -0.1], "RPBE": [-23.0, -20.0, -17.8], "range": [23.0, 20.0, 17.8], "range_without_RPBE": [0.0, 0.0, 0.1]}}}, "in_rev-vdW-DF2": {"apart": {"Rh(CH2CHCHCH2)(Cp)*": "Rh to 3 Rh; C to 1 Rh (×4)", "H*": "H to 3 Rh"}, "along_the_path": {"before": {"eV_against_the_top_on_the_structures_mesh": -0.88, "parting_C2–H3_Å": 1.1, "bonded": "Rh to 4 Rh; C to 1 Rh (×5)"}, "top": {"eV_against_the_top_on_the_structures_mesh": 0.0, "parting_C2–H3_Å": 1.55, "bonded": "Rh to 3 Rh; C to 1 Rh (×5); H to 1 Rh"}, "after": {"eV_against_the_top_on_the_structures_mesh": -0.36, "parting_C2–H3_Å": 2.33, "bonded": "Rh to 3 Rh; C to 1 Rh (×5); H to 3 Rh"}}, "at_the_top": {"bonds_to_the_slab_Å": {"Rh1–Rh(s)": [2.63, 2.66, 2.86], "C2–Rh(s)": [2.05], "H3–Rh(s)": [1.75], "C12–Rh(s)": [2.22], "C16–Rh(s)": [2.17], "C18–Rh(s)": [2.1], "C20–Rh(s)": [2.23]}, "own_bonds_Å": {"Rh1–C2": 2.26, "Rh1–C5": 2.14, "C2–C5": 1.43, "Rh1–C7": 2.17, "C5–C7": 1.44, "Rh1–C9": 2.22, "C7–C9": 1.41, "Rh1–C14": 2.1, "C12–C14": 1.49, "C14–C16": 1.49, "C16–C18": 1.48, "C12–C20": 1.43, "C18–C20": 1.47}, "bader_charge_e": 0.01, "bader_charges_e": {"Rh1": 0.35, "C2": -0.21, "C5": -0.07, "C7": -0.06, "C9": -0.09, "C12": -0.06, "C14": -0.09, "C16": -0.08, "C18": -0.07, "C20": -0.09}, "work_function_eV": {"the_layer_alone": 5.44, "with_it": 4.34}, "wavenumbers_cm-1": "931i 64 75 101 138 139 156 196 214 225 296 300 354 376 380 392 440 473 534 585 609 671 718 749 759 816 833 854 862 885 893 921 931 940 942 979 981 983 1024 1043 1049 1140 1183 1194 1202 1223 1251 1317 1318 1335 1374 1390 1475 2910 3023 3023 3040 3049 3059 3070 3080 3088 3117", "to_the_nearest_spectators_Å": ["H6–H(l) 2.07", "Rh1–H(l) 2.24", "H21–H(l) 2.38"], "structure_Å": "Rh1 0.00 0.00 2.20; C2 1.79 1.38 2.12; H3 2.20 2.62 1.28; H4 2.64 0.90 2.62; C5 0.75 1.84 2.99; H6 0.19 2.76 2.82; C7 0.43 0.98 4.09; H8 -0.40 1.24 4.75; C9 1.05 -0.30 4.13; H10 0.66 -1.03 4.85; H11 2.09 -0.46 3.85; C12 -0.53 -3.00 2.48; H13 0.42 -3.34 2.91; C14 -1.10 -1.67 2.84; H15 -1.14 -1.52 3.94; C16 -2.46 -1.69 2.24; H17 -3.21 -0.99 2.63; C18 -2.85 -3.11 2.07; H19 -3.75 -3.47 2.57; C20 -1.60 -3.88 2.17; H21 -1.59 -4.95 2.38; Rh(s) 0.83 -1.04 -0.07; Rh(s) -0.50 1.29 -0.08; Rh(s) -1.85 -1.03 0.27; Rh(s) 2.16 1.32 0.10; Rh(s) -0.53 -3.34 0.29; Rh(s) -3.18 -3.32 0.01; H(l) -0.52 2.89 0.88; H(l) -1.82 0.65 1.07; H(l) -0.47 -6.48 0.94"}}, "notes": ["The two faces' tops are bound in unlike ways, so their difference includes a change of path.", "In RPBE the reactant lies above the free molecule at this structure, so barriers and rates from that state mean little there."], "doubts": ["Some of these results are doubtful; see the notes after them."], "notes_on_the_results": {"doubts": ["Rh(CH2CHCHCH2)(Cp)* has a ring that lies on the surface, and holds its Rh by only one carbon, so it's well on the way to splitting.", "In rev-vdW-DF2 1 of 6 starts of Rh(CH2CHCHCH2)(Cp)* didn't stay as they were. The lowest of those became Rh(CH2CHCHCH2)* + (Cp)*, 0.46 eV above the given state, which may be short-lived.", "Rh(CH2CHCHCH2)(Cp)* on the clean face has a ring that lies on the slab, and holds its Rh by only one carbon, so it's well on the way to splitting.", "In rev-vdW-DF2 2 of 5 starts of Rh(CH2CHCHCH2)(Cp)* on the clean face didn't stay as they were. The lowest of those became Rh(CH2CHCHCH2)* + (Cp)*, 0.44 eV below the given state, which may be short-lived."]}, "run_times": ["a search for a fragment's layers with the learned potential PET-MAD (137 atoms): 1,607 s on 16 vCPUs (AMD EPYC).", "anneals by molecular dynamics, and relaxations with a learned potential, and not DFT (120 atoms): 125 s on one shared H100.", "relaxations with a learned potential, and not DFT (120 atoms): 1 s on one shared H100.", "rev-vdW-DF2 relaxation of a slab in our DFT code, 4 runs (120 atoms): 61 to 103 s each on 16 vCPUs (AMD EPYC).", "rev-vdW-DF2 single point on a slab in our DFT code, with a search for lower electronic states, 4 runs (120 to 141 atoms): 41 to 3,175 s each on 16 vCPUs (AMD EPYC, Intel Xeon).", "a search for a fragment's poses with the learned potential PET-MAD (121 atoms): 1,165 s on 16 vCPUs (AMD EPYC).", "a search for a step's saddles with the learned potential PET-MAD, 2 runs (121 to 141 atoms): 2,154 to 3,813 s each on 16 vCPUs (AMD EPYC, Intel Xeon).", "a search for a fragment's poses among spectators with the learned potential PET-MAD (141 atoms): 1,636 s on 16 vCPUs (Intel Xeon).", "rev-vdW-DF2 search for a saddle and its ends in our DFT code, with the learned potential PET-MAD choosing the steps (141 atoms): 1,810 s on 16 vCPUs (AMD EPYC).", "r²SCAN+rVV10 single point on a slab in our DFT code, with a search for lower electronic states, 2 runs (120 to 141 atoms): 307 to 825 s each on 16 vCPUs (AMD EPYC, Intel Xeon).", "optB88-vdW single point on a slab in our DFT code, with a search for lower electronic states, 2 runs (120 to 141 atoms): 83 to 182 s each on 16 vCPUs (AMD EPYC, Intel Xeon).", "RPBE single point on a slab in our DFT code, with a search for lower electronic states, 2 runs (120 to 141 atoms): 66 to 102 s each on 16 vCPUs (AMD EPYC).", "rev-vdW-DF2 force constants of an adsorbate by finite differences in our DFT code, 4 runs (141 atoms): 1,031 to 2,100 s each on 16 vCPUs (AMD EPYC, Intel Xeon)."]}